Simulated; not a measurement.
{"material": "amorphous AlGaO₃ on monolayer WS₂", "family": "amorphous insulators on monolayer channels", "design": {"channel": "WS2", "host": "Al", "guest": "Ga", "share": 0.5, "nitrogen": 0}, "what": "one periodic stack of amorphous AlGaO₃ and monolayer WS₂, with two interfaces", "formula": "Al27Ga27W12H8O85S24", "method": "A stack is periodic, with one perfect trigonal prismatic sheet of 12 formula units between the two faces of a film of the insulator. The film was melted and quenched alone by the learned potential PET-MAD, with every mass set to 25 u, and four hydrogens on each face, which extra anions balance (two H₂O in an oxide). Restraints kept it within 21 Å, the anions apart, and each hydrogen on an anion near its face. That potential, with D3's dispersion, laid the sheet on the film and set the stack's height. Then r²SCAN+rVV10 relaxed its atoms for up to about eight steps at Γ, and r²SCAN at one other k-point lined up the sheet and the film's middle by the potentials at their atoms. The insulator's edges are medians over 6 cells of the glass alone, which PET-MAD quenched and r²SCAN relaxed. They are from PBE0 with 1/ε∞ of exact exchange, in one snapshot of PET-MAD's zero-point and 300 K vibrations. The sheet is cut from the 2H crystal, as r²SCAN+rVV10 relaxes that. Its edges are the free sheet's in HSE06, each moved as spin–orbit coupling moves r²SCAN's. The code is our DFT code, but for the crystal, the spin–orbit shifts and the glass's ε∞, which are VASP's.", "check_against_measurements": {"summary": "This method failed its check, against 20 barriers for holes by photoemission on MoS₂ and WS₂ of one or more layers. A change of insulator was 1.31 eV off (root mean square), where 0.5 was allowed and predicting no change gives 1.28. The values were 1.0 eV off, and the worst, one each of TiO₂ and ZnO, 2.5 eV. Three changes of channel on silica were 0.95 eV off, against 0.57. Six conduction edges by internal photoemission were from 0.4 eV too low to 1.4 eV too high. These figures are from before hydrogen was tethered to the anions in the melt. The channel's gap, which the barrier for electrons subtracts, is unchecked, as are the density, the permittivity and the bonds.", "properties": {}}, "caveats": ["The barriers rest on the dipoles of the film's faces, which the potential and the assumed amount of hydrogen set, and the standard errors leave that out. The potential feels no long-range field, and nothing keeps a film unpolarised. So a stack's barriers are for the film's middle, between faces whose own can differ by 2 eV. An insulator that is grown on a sheet may meet it quite differently, and its screening of the sheet's gap isn't included.", "A stack has a gap if r²SCAN gives it over 0.3 eV at its one k-point. The others are averaged in, and the mean is unsound if they are the majority.", "By our own rule, a cell is partly crystallised if its cations' strongest Bragg peak is over half a perfect crystal's. Glassy ones have 0.15 to 0.4 of it, and some lie between.", "The hybrid's gaps of these glasses can miss those of real films by about 2 eV either way. Silica's is 9.9 eV against a measured 8.9 (Afanas'ev and Stesmans, 2000).", "The quick quench leaves defects in some films, such as molecules of water, or silicon with under four anions."], "against_photoemission": "This very pair wasn't compared. In the check's Al₂O₃ on monolayer WS₂, the barrier for holes is 0.32 eV above one group's measured value. This design may miss by another amount.", "this_stack": {"electron_barrier_ev": -0.109, "hole_barrier_ev": 3.846, "r2scan_gap_at_one_k_point_ev": 1.675}, "mean_of_all_stacks": {"electron_barrier_ev": 0.627, "hole_barrier_ev": 3.11, "percent_with_a_gap": 100.0}, "partly_crystallised": false, "strongest_bragg_peak_of_the_cations": 0.319, "closest_pair_across_without_hydrogen": {"atoms": "S–O", "angstrom": 2.83}, "hydrogens_on_no_anion": 0, "oxygens_with_two_or_more_hydrogens": 0, "quench_ps": 15.0, "structure_from_learned_potential": {"lattice_angstrom": [[10.97, 0.0, 0.0], [-5.485, 9.5, 0.0], [0.0, 0.0, 26.316]], "sites_fractional": [["W", 0.142, 0.6511, 0.0618], ["S", 0.8097, 0.3187, 0.0012], ["S", 0.8099, 0.3174, 0.1195], ["W", 0.3092, 0.985, 0.0611], ["S", 0.9768, 0.6515, 0.002], ["S", 0.9754, 0.6521, 0.1206], ["W", 0.1436, 0.1527, 0.0597], ["S", 0.8097, 0.8186, 0.0009], ["S", 0.8092, 0.8202, 0.1196], ["W", 0.3102, 0.4848, 0.0604], ["S", 0.9761, 0.1523, 0.0003], ["S", 0.9771, 0.1523, 0.1188], ["W", 0.4759, 0.8185, 0.0605], ["S", 0.1436, 0.4867, 0.0014], ["S", 0.143, 0.4837, 0.1201], ["W", 0.4764, 0.3185, 0.0607], ["S", 0.1432, 0.9843, 0.0012], ["S", 0.1426, 0.9866, 0.1197], ["W", 0.6434, 0.6518, 0.0605], ["S", 0.3109, 0.3193, 0.0006], ["S", 0.3093, 0.3182, 0.1197], ["W", 0.8095, 0.9855, 0.06], ["S", 0.4768, 0.6527, 0.001], ["S", 0.4768, 0.6526, 0.1196], ["W", 0.6426, 0.1513, 0.0603], ["S", 0.3063, 0.8164, 0.003], ["S", 0.3105, 0.8193, 0.1207], ["W", 0.8091, 0.4851, 0.0609], ["S", 0.4755, 0.1505, 0.0013], ["S", 0.4769, 0.152, 0.1201], ["W", 0.9756, 0.8185, 0.0608], ["S", 0.6433, 0.4849, 0.0013], ["S", 0.6426, 0.4853, 0.1203], ["W", 0.9769, 0.3184, 0.0601], ["S", 0.6422, 0.9849, 0.0008], ["S", 0.6426, 0.9853, 0.119], ["Al", 0.8634, 0.6723, 0.465], ["Al", 0.1566, 0.6331, 0.7804], ["O", 0.4282, 0.0378, 0.4396], ["O", 0.0867, 0.3822, 0.584], ["O", 0.0594, 0.6498, 0.3594], ["O", 0.6931, 0.0724, 0.4235], ["O", 0.3433, 0.0662, 0.6206], ["Ga", 0.3289, 0.6172, 0.6636], ["O", 0.8038, 0.6228, 0.4014], ["O", 0.1928, 0.5063, 0.4003], ["Ga", 0.5991, 0.3911, 0.3099], ["O", 0.4883, 0.2449, 0.7783], ["O", 0.9355, 0.062, 0.319], ["O", 0.2049, 0.9793, 0.7575], ["O", 0.5607, 0.8391, 0.4783], ["Ga", 0.8323, 0.321, 0.3113], ["O", 0.3727, 0.6457, 0.3061], ["O", 0.7031, 0.9826, 0.7445], ["O", 0.8089, 0.041, 0.207], ["Ga", 0.9879, 0.2338, 0.5419], ["Ga", 0.8888, 0.6591, 0.5759], ["O", 0.9839, 0.7616, 0.6372], ["O", 0.906, 0.8243, 0.731], ["Ga", 0.395, 0.0853, 0.5515], ["Al", 0.4948, 0.8197, 0.306], ["O", 0.7099, 0.6951, 0.4705], ["O", 0.5776, 0.9624, 0.6352], ["O", 0.8198, 0.9479, 0.6606], ["O", 0.3096, 0.3126, 0.7605], ["O", 0.2607, 0.1811, 0.4252], ["O", 0.7951, 0.2539, 0.2423], ["O", 0.0263, 0.3692, 0.315], ["Ga", 0.0229, 0.8929, 0.7882], ["O", 0.879, 0.7698, 0.3114], ["Ga", 0.3538, 0.5285, 0.3552], ["Al", 0.396, 0.9372, 0.8508], ["O", 0.5427, 0.7823, 0.8242], ["O", 0.4541, 0.6092, 0.419], ["Al", 0.3039, 0.4519, 0.5557], ["Ga", 0.278, 0.2039, 0.638], ["O", 0.0988, 0.2967, 0.8713], ["Al", 0.6038, 0.7242, 0.5102], ["O", 0.5597, 0.0427, 0.8185], ["O", 0.4473, 0.7416, 0.7123], ["O", 0.0211, 0.2136, 0.4109], ["O", 0.1226, 0.8801, 0.4257], ["O", 0.4591, 0.023, 0.7227], ["O", 0.2973, 0.6088, 0.5283], ["O", 0.549, 0.0637, 0.5356], ["Al", 0.1397, 0.7334, 0.4195], ["Ga", 0.4536, 0.6567, 0.7762], ["O", 0.5408, 0.4954, 0.3505], ["Ga", 0.1805, 0.3679, 0.7504], ["O", 0.518, 0.2956, 0.5526], ["O", 0.5014, 0.9393, 0.2564], ["O", 0.2867, 0.8055, 0.8053], ["Ga", 0.5571, 0.0918, 0.3786], ["O", 0.0005, 0.6187, 0.4598], ["Al", 0.2653, 0.0323, 0.4452], ["Ga", 0.9243, 0.4771, 0.505], ["O", 0.5314, 0.3383, 0.247], ["Ga", 0.5034, 0.3882, 0.7353], ["Al", 0.5789, 0.4355, 0.5072], ["Ga", 0.0758, 0.6736, 0.6616], ["O", 0.7717, 0.5114, 0.5109], ["Ga", 0.6337, 0.8674, 0.6855], ["O", 0.4701, 0.3302, 0.6652], ["O", 0.7219, 0.4902, 0.7222], ["O", 0.8125, 0.0936, 0.5668], ["O", 0.5081, 0.2311, 0.3569], ["O", 0.2904, 0.7406, 0.4469], ["Ga", 0.485, 0.0606, 0.6556], ["O", 0.7953, 0.4711, 0.3108], ["Al", 0.212, 0.6885, 0.559], ["Ga", 0.7316, 0.6629, 0.7221], ["O", 0.953, 0.4833, 0.672], ["O", 0.6723, 0.8748, 0.2908], ["Al", 0.0502, 0.4846, 0.3664], ["Al", 0.028, 0.3782, 0.647], ["O", 0.9449, 0.7882, 0.5216], ["Al", 0.8917, 0.6416, 0.3431], ["O", 0.899, 0.2151, 0.6636], ["Al", 0.5789, 0.1546, 0.7682], ["Al", 0.6635, 0.0986, 0.586], ["Ga", 0.865, 0.226, 0.4278], ["O", 0.0922, 0.0691, 0.8188], ["O", 0.6432, 0.2241, 0.6259], ["O", 0.5591, 0.5706, 0.7605], ["O", 0.2286, 0.6837, 0.6266], ["O", 0.9815, 0.7573, 0.8337], ["O", 0.1792, 0.7296, 0.7204], ["Ga", 0.0623, 0.9798, 0.5312], ["Ga", 0.07, 0.229, 0.3402], ["O", 0.1827, 0.4416, 0.6862], ["Ga", 0.7148, 0.0525, 0.2627], ["Ga", 0.427, 0.9004, 0.4863], ["O", 0.7067, 0.8095, 0.3837], ["Ga", 0.2838, 0.1488, 0.7943], ["O", 0.6397, 0.6947, 0.6696], ["O", 0.2418, 0.3954, 0.487], ["O", 0.8218, 0.038, 0.8425], ["Al", 0.6647, 0.955, 0.8128], ["O", 0.0165, 0.5908, 0.5624], ["O", 0.1395, 0.1025, 0.6824], ["Ga", 0.4181, 0.3178, 0.3898], ["O", 0.2562, 0.5448, 0.7824], ["O", 0.4208, 0.8828, 0.908], ["Al", 0.615, 0.8842, 0.4117], ["O", 0.5366, 0.4208, 0.4436], ["O", 0.9092, 0.3069, 0.4951], ["O", 0.2673, 0.286, 0.5813], ["O", 0.0316, 0.1201, 0.5024], ["Al", 0.8192, 0.9525, 0.5948], ["O", 0.3283, 0.0589, 0.8544], ["O", 0.6888, 0.1424, 0.3237], ["Al", 0.6316, 0.6156, 0.4071], ["O", 0.9776, 0.5271, 0.779], ["Ga", 0.9878, 0.9345, 0.6664], ["Al", 0.1512, 0.2354, 0.4546], ["O", 0.2989, 0.8629, 0.5396], ["O", 0.2682, 0.3327, 0.3482], ["O", 0.7022, 0.5418, 0.6056], ["O", 0.9915, 0.9846, 0.5927], ["Al", 0.2977, 0.5758, 0.4568], ["O", 0.7496, 0.2583, 0.7445], ["O", 0.8777, 0.3701, 0.3902], ["O", 0.682, 0.7906, 0.5711], ["Al", 0.8154, 0.8803, 0.326], ["Al", 0.8532, 0.4433, 0.7317], ["O", 0.0035, 0.2355, 0.7703], ["Al", 0.5889, 0.6237, 0.6067], ["O", 0.5116, 0.5438, 0.5367], ["O", 0.4961, 0.8947, 0.3668], ["Al", 0.9945, 0.156, 0.8329], ["O", 0.2458, 0.0586, 0.5117], ["Al", 0.5929, 0.354, 0.6142], ["Al", 0.2952, 0.892, 0.7467], ["O", 0.4055, 0.5625, 0.6144], ["Ga", 0.849, 0.1593, 0.7269], ["H", 0.4528, 0.9917, 0.2571], ["H", 0.8122, 0.9551, 0.2088], ["H", 0.608, 0.3612, 0.2239], ["H", 0.8745, 0.2776, 0.2205], ["H", 0.2486, 0.0285, 0.8769], ["H", 0.0895, 0.2927, 0.9076], ["H", 0.948, 0.6657, 0.8182], ["H", 0.4473, 0.8114, 0.9075]]}, "structure_after_r2scan": {"lattice_angstrom": [[10.97, 0.0, 0.0], [-5.485, 9.5, 0.0], [0.0, 0.0, 26.316]], "sites_fractional": [["W", 0.1125, 0.5837, 0.0558], ["S", 0.7794, 0.251, 0.9951], ["S", 0.7805, 0.2506, 0.1143], ["W", 0.28, 0.9175, 0.0551], ["S", 0.9468, 0.5842, 0.9957], ["S", 0.9457, 0.5845, 0.115], ["W", 0.1138, 0.0847, 0.0542], ["S", 0.78, 0.7511, 0.9954], ["S", 0.7805, 0.752, 0.1147], ["W", 0.2802, 0.4178, 0.055], ["S", 0.9466, 0.0842, 0.9946], ["S", 0.9485, 0.0851, 0.1138], ["W", 0.4461, 0.7506, 0.0551], ["S", 0.1136, 0.4184, 0.9954], ["S", 0.1127, 0.4163, 0.1148], ["W", 0.4468, 0.2511, 0.0552], ["S", 0.1139, 0.9175, 0.995], ["S", 0.1133, 0.9186, 0.1144], ["W", 0.6135, 0.5848, 0.0552], ["S", 0.2813, 0.2521, 0.9951], ["S", 0.2795, 0.2508, 0.1145], ["W", 0.7806, 0.9182, 0.0549], ["S", 0.447, 0.5846, 0.9955], ["S", 0.4466, 0.5846, 0.1149], ["W", 0.6131, 0.0842, 0.0549], ["S", 0.2768, 0.7483, 0.9966], ["S", 0.2801, 0.7513, 0.1152], ["W", 0.7799, 0.4175, 0.0551], ["S", 0.4464, 0.0847, 0.9956], ["S", 0.4467, 0.0843, 0.1148], ["W", 0.9467, 0.7513, 0.055], ["S", 0.6135, 0.4181, 0.9956], ["S", 0.6133, 0.4176, 0.1149], ["W", 0.9465, 0.2505, 0.0545], ["S", 0.614, 0.9177, 0.9956], ["S", 0.6129, 0.9172, 0.1143], ["Al", 0.8682, 0.6879, 0.4671], ["Al", 0.1486, 0.6597, 0.7863], ["O", 0.4365, 0.0549, 0.4417], ["O", 0.0991, 0.4016, 0.5859], ["O", 0.0639, 0.6656, 0.3616], ["O", 0.7013, 0.0896, 0.4253], ["O", 0.352, 0.0835, 0.6222], ["Ga", 0.3327, 0.6307, 0.6664], ["O", 0.8106, 0.6399, 0.4034], ["O", 0.1974, 0.5242, 0.4029], ["Ga", 0.605, 0.4067, 0.3122], ["O", 0.496, 0.2612, 0.7793], ["O", 0.9482, 0.0772, 0.3214], ["O", 0.2251, 0.0016, 0.7583], ["O", 0.5678, 0.8559, 0.4799], ["Ga", 0.8388, 0.3384, 0.3106], ["O", 0.379, 0.6618, 0.3089], ["O", 0.712, 0.9947, 0.7459], ["O", 0.7996, 0.0617, 0.2064], ["Ga", 0.9991, 0.2515, 0.5439], ["Ga", 0.895, 0.676, 0.5779], ["O", 0.9882, 0.7761, 0.6394], ["O", 0.9104, 0.8376, 0.7347], ["Ga", 0.4038, 0.1026, 0.5531], ["Al", 0.5011, 0.836, 0.3083], ["O", 0.7161, 0.7119, 0.4723], ["O", 0.5886, 0.9796, 0.6356], ["O", 0.8279, 0.9631, 0.6624], ["O", 0.313, 0.3296, 0.764], ["O", 0.2689, 0.1991, 0.428], ["O", 0.7883, 0.2724, 0.2427], ["O", 0.0307, 0.3854, 0.3175], ["Ga", 0.0441, 0.9054, 0.7857], ["O", 0.8822, 0.7846, 0.313], ["Ga", 0.3587, 0.5448, 0.3581], ["Al", 0.4115, 0.9595, 0.8521], ["O", 0.5578, 0.8005, 0.8253], ["O", 0.4588, 0.6232, 0.4219], ["Al", 0.3076, 0.4675, 0.5586], ["Ga", 0.2846, 0.219, 0.6402], ["O", 0.1413, 0.3166, 0.8559], ["Al", 0.6096, 0.7404, 0.5119], ["O", 0.5744, 0.0644, 0.8195], ["O", 0.4518, 0.7607, 0.7135], ["O", 0.0274, 0.231, 0.4131], ["O", 0.1308, 0.8983, 0.4272], ["O", 0.4723, 0.04, 0.7228], ["O", 0.3051, 0.6264, 0.5306], ["O", 0.559, 0.083, 0.5369], ["Al", 0.1454, 0.75, 0.4216], ["Ga", 0.4555, 0.677, 0.7783], ["O", 0.5484, 0.5126, 0.3528], ["Ga", 0.1827, 0.3892, 0.7574], ["O", 0.5245, 0.313, 0.5549], ["O", 0.5002, 0.9543, 0.2603], ["O", 0.3093, 0.8312, 0.8052], ["Ga", 0.5657, 0.1099, 0.3801], ["O", 0.0063, 0.6357, 0.4619], ["Al", 0.2742, 0.0499, 0.4467], ["Ga", 0.9312, 0.4942, 0.507], ["O", 0.5266, 0.348, 0.2514], ["Ga", 0.5056, 0.4039, 0.7381], ["Al", 0.5853, 0.4524, 0.5094], ["Ga", 0.0799, 0.687, 0.6636], ["O", 0.7783, 0.5285, 0.5132], ["Ga", 0.6397, 0.8823, 0.6867], ["O", 0.4766, 0.3463, 0.6676], ["O", 0.7286, 0.5059, 0.7253], ["O", 0.8228, 0.1099, 0.5679], ["O", 0.5155, 0.2479, 0.3599], ["O", 0.2957, 0.758, 0.4497], ["Ga", 0.4948, 0.0769, 0.6557], ["O", 0.8012, 0.4874, 0.3133], ["Al", 0.2197, 0.7061, 0.5615], ["Ga", 0.7346, 0.6764, 0.7237], ["O", 0.9565, 0.4967, 0.6715], ["O", 0.6787, 0.8958, 0.2922], ["Al", 0.0533, 0.4996, 0.3692], ["Al", 0.0379, 0.3949, 0.6489], ["O", 0.9508, 0.8046, 0.5235], ["Al", 0.8967, 0.658, 0.3448], ["O", 0.9064, 0.2305, 0.6622], ["Al", 0.5869, 0.1713, 0.7685], ["Al", 0.6747, 0.1169, 0.5869], ["Ga", 0.872, 0.2434, 0.4305], ["O", 0.0963, 0.0699, 0.8208], ["O", 0.6518, 0.2415, 0.6267], ["O", 0.5601, 0.5876, 0.7612], ["O", 0.2346, 0.6999, 0.6291], ["O", 0.0398, 0.7521, 0.8187], ["O", 0.1778, 0.7482, 0.7232], ["Ga", 0.0705, 0.9959, 0.5326], ["Ga", 0.0762, 0.246, 0.3422], ["O", 0.1882, 0.4568, 0.6904], ["Ga", 0.709, 0.0704, 0.2626], ["Ga", 0.4354, 0.918, 0.4883], ["O", 0.7107, 0.8247, 0.3848], ["Ga", 0.2927, 0.1674, 0.7972], ["O", 0.6454, 0.71, 0.6711], ["O", 0.2446, 0.4113, 0.4897], ["O", 0.8327, 0.0605, 0.8452], ["Al", 0.6765, 0.9742, 0.8146], ["O", 0.0234, 0.6085, 0.5646], ["O", 0.1463, 0.1157, 0.6845], ["Ga", 0.4256, 0.3353, 0.392], ["O", 0.2587, 0.5715, 0.7853], ["O", 0.426, 0.8934, 0.9084], ["Al", 0.6233, 0.9027, 0.4135], ["O", 0.5437, 0.4377, 0.446], ["O", 0.9168, 0.3239, 0.4982], ["O", 0.2726, 0.301, 0.5837], ["O", 0.0403, 0.1362, 0.504], ["Al", 0.828, 0.9685, 0.5965], ["O", 0.3421, 0.0797, 0.856], ["O", 0.6978, 0.1608, 0.3258], ["Al", 0.6384, 0.6329, 0.4087], ["O", 0.9821, 0.5153, 0.7779], ["Ga", 0.9949, 0.9498, 0.6677], ["Al", 0.1584, 0.2529, 0.4561], ["O", 0.3105, 0.8811, 0.5431], ["O", 0.2737, 0.3496, 0.3514], ["O", 0.7084, 0.5583, 0.6078], ["O", 0.9999, 0.9999, 0.5942], ["Al", 0.3029, 0.593, 0.4592], ["O", 0.7524, 0.2673, 0.7415], ["O", 0.8835, 0.3876, 0.3941], ["O", 0.689, 0.8069, 0.573], ["Al", 0.8212, 0.8981, 0.3267], ["Al", 0.8566, 0.4517, 0.7311], ["O", 0.0077, 0.2353, 0.7676], ["Al", 0.5939, 0.6395, 0.6079], ["O", 0.519, 0.5607, 0.5392], ["O", 0.5034, 0.9122, 0.3692], ["Al", 0.0046, 0.1645, 0.8306], ["O", 0.254, 0.0735, 0.5133], ["Al", 0.5994, 0.3704, 0.6164], ["Al", 0.3108, 0.9089, 0.7463], ["O", 0.4105, 0.5783, 0.6168], ["Ga", 0.8547, 0.1693, 0.7249], ["H", 0.44, 0.994, 0.2565], ["H", 0.8058, 0.9772, 0.2084], ["H", 0.5985, 0.3707, 0.2264], ["H", 0.856, 0.2914, 0.2161], ["H", 0.286, 0.0707, 0.8854], ["H", 0.1417, 0.3673, 0.8856], ["H", 0.9456, 0.668, 0.8209], ["H", 0.4599, 0.8278, 0.9095]]}, "definitions": "The barrier for holes is the channel's valence edge less the insulator's, and that for electrons is the insulator's conduction edge less the channel's. By our own rule, the glass's valence edge passes over one filled level for every 20 anions, which in oxides usually puts it 0.2 to 0.7 eV under the highest, and with nitrogen can put it further. Its conduction edge passes over up to as many empty levels that are spread over fewer than ten atoms.", "run_times": ["r²SCAN and HSE06 on the channel in our DFT code, 2 runs (3 to 12 atoms): 22 to 28 s each on 16 vCPUs (AMD EPYC, Intel Xeon).", "melt, quench and vibrations of the glass with PET-MAD, 6 runs (125 atoms): 2,563 to 3,198 s each on 4 vCPUs (AMD EPYC).", "r²SCAN relaxation of the glass in our DFT code, 6 runs (125 atoms): 83 to 258 s each on 16 vCPUs (AMD EPYC).", "levels of the glass in our DFT code, once with HSE06 and twice with dielectric-dependent PBE0, 6 runs (125 atoms): 264 to 330 s each on 16 vCPUs (AMD EPYC).", "melt and quench of the film with PET-MAD, 16 runs (147 atoms): 2,239 to 4,071 s each on 4 vCPUs (AMD EPYC).", "relaxation of the sheet on the film with PET-MAD and D3, 16 runs (183 atoms): 421 to 1,337 s each on 4 vCPUs (AMD EPYC).", "r²SCAN+rVV10 relaxation of the stack in our DFT code, 16 runs (183 atoms): 69 to 133 s each on 16 vCPUs (AMD EPYC, Intel Xeon)."]}